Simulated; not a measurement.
{"material": "amorphous SiO₂/largely crystalline HfO₂ with an oxide layer of 75% Zr and 25% Dy", "family": "dipole layers between amorphous silica and largely crystalline hafnia", "design": {"dopant": "Dy", "codopant": "Zr", "share": 75}, "added_cations_1e14_per_cm2": {"Dy": 1.81, "Zr": 5.44}, "method": "Learned potentials made this structure. NEP89 quenched the two films, and PET-MAD relaxed them, and then, with every mass set to 25 u, melted the middle of the stack at 5000 K, held it at 3200 K for 4.5 ps, cooled it to 1400 K in 9 ps and then to 100 K, and relaxed it. r²SCAN in our DFT code at 500 eV (PAW, Γ point, dipole correction) then relaxed it for up to 12 steps, towards 0.12 eV/Å. Atoms tagged 0 stayed where the potentials put them, and those tagged 2 moved as one body. The undoped stacks' and crystalline oxides' values were calculated beforehand in our DFT code, with the same PAW files. A threshold shift is the vacuum step of a blank, which is the same stack with a layer of HfO₂, less this stack's. The learned potential is poor for open 4f shells, so it melted Y in place of Dy, and only the DFT relaxation tells the two apart. There Dy is trivalent, with its 4f electrons held in the core, so their levels are left out of the gap.", "check_against_measurements": "This method missed its check: for six elements, differences between mean shifts were 0.32 V off, where 0.25 was allowed and predicting no change gives 0.44. That supports a large change's direction, and not its size. The other quantities are unchecked. Measured with Dy alone, in other stacks: about −0.25 V from a 1 nm cap, of which an unknown share reached the interface (Van Elshocht et al., Journal of Vacuum Science and Technology B 27, 209, 2009). No measured shift was compared for Zr.", "limits": "There is no silicon channel, gate metal or fixed charge, and the layer was put at the interface by hand. The potentials have no explicit long-range electrostatics. PET-MAD's energies favour large dipoles more than r²SCAN's do, so it probably exaggerates differences between layers. The slab's free faces can set its gap. The melt's height is fixed by an assumed volume for each oxide, which the added thickness mostly repeats.", "note": "This is one small glass. Its step scatters from glass to glass by 0.6 to 1.2 V, depending on the layer, so only the mean of many is a prediction. A state's shares are as our DFT code divides it among the atoms, and another division would give other shares.", "caution": "Some of these results are doubtful; see the notes after them.", "zero_of_the_shifts": "The blank only adds HfO₂ to HfO₂, which should shift nothing, yet its vacuum step lies 0.26 ± 0.05 V from that of the stack with no layer, for an unknown cause. So the zero of these shifts is unsure by about that much, and those from the blank were mostly more negative than the measured ones. This layer's mean shift is negative from the blank and positive from the stack with no layer, so the calculation doesn't show which way it moves a threshold.", "threshold_shift_of_all_cells_V": {"mean": -0.199, "standard_error": 0.063, "cells": 128, "mean_from_the_stack_with_no_layer": 0.065}, "r2SCAN": {"vacuum_step_hafnia_less_silica_eV": -0.209, "slab_gap_eV": 4.111, "highest_filled_state_shares": {"O": 0.96, "Si": 0.0, "Hf": 0.04, "Dy": 0.0, "Zr": 0.0}, "lowest_empty_state_shares": {"O": 0.33, "Si": 0.03, "Hf": 0.02, "Dy": 0.0, "Zr": 0.63}, "threshold_shift_V": -1.613, "largest_force_left_eV_per_angstrom": 0.105, "dopants": {"Dy": {"effective_coordination_number": 4.69, "oxygen_bond_angstrom": 2.241, "share_of_its_oxygens_on_Si": 0.4, "share_of_its_oxygens_on_Hf": 0.6}, "Zr": {"effective_coordination_number": 4.85, "oxygen_bond_angstrom": 2.056, "share_of_its_oxygens_on_Si": 0.34, "share_of_its_oxygens_on_Hf": 0.62}}, "Si_O_Si_bridges": 41, "oxygens_on_one_Si": 14, "O_O_bonds": 0}, "structure_from_the_learned_potentials": {"cell_angstrom": [10.5, 10.5, 29.0], "elements": "O O Si O O O O O O Si Si Si Si O O Si O Si O O O Si Si O O Si O O Si O O O O Si O Si Si O O Si O O O O O O O O Si O O O Si O O O O Si Si Si Si O Si Si O O O O O Si O O Hf O O Hf O Hf Hf O O O Hf Hf O O Hf O Hf O Hf O O O Hf O Hf O O O O O Hf O O O O O O O O O O O O O O O O Hf O O Hf Hf O O O Hf O O Hf Hf O O O Hf O O Hf Hf O Hf Hf Hf Dy O O O Zr Zr O Zr O O Dy O O O O O O O O O Zr Zr Zr", "tags": "11001001010010001110111011101010100111100110100101100101011000010011101021212121212121112222221211111221222211121111211111121122221122221221212211111111111111111111111", "positions_angstrom": [[0.875, 4.302, 11.885], [4.447, 8.361, 9.774], [0.344, 5.976, 6.068], [9.718, 9.804, 5.257], [9.835, 10.209, 16.424], [4.152, 6.838, 7.755], [7.251, 0.693, 5.141], [9.372, 4.008, 10.238], [0.529, 8.757, 7.376], [6.99, 9.958, 11.18], [0.458, 9.596, 8.748], [3.5, 6.407, 6.328], [4.046, 6.434, 13.484], [6.832, 5.11, 6.618], [0.654, 3.058, 7.8], [5.507, 4.121, 6.487], [7.006, 10.251, 9.614], [9.411, 8.158, 10.973], [7.07, 4.624, 11.284], [6.113, 8.684, 7.761], [3.041, 1.992, 8.569], [8.311, 5.237, 10.448], [5.138, 4.816, 15.659], [4.323, 5.068, 5.871], [0.241, 8.437, 11.958], [1.599, 9.407, 11.571], [3.428, 7.518, 14.482], [5.189, 3.599, 7.995], [1.419, 2.003, 8.734], [5.562, 2.706, 5.615], [7.775, 6.001, 14.859], [8.28, 10.356, 7.344], [9.751, 2.051, 11.983], [6.818, 10.139, 8.028], [4.544, 0.043, 5.225], [8.596, 10.29, 15.4], [4.33, 2.88, 9.164], [5.557, 9.521, 11.754], [9.697, 8.897, 9.554], [5.759, 1.071, 5.778], [3.595, 9.379, 7.375], [4.836, 7.011, 12.16], [5.427, 2.081, 10.079], [9.48, 6.137, 6.998], [3.662, 3.921, 10.218], [8.721, 3.647, 7.349], [3.735, 7.748, 5.366], [1.589, 9.525, 9.948], [0.486, 8.895, 5.741], [1.122, 2.423, 10.284], [9.076, 6.585, 10.984], [1.92, 6.02, 6.546], [4.563, 8.34, 8.179], [7.601, 2.624, 13.493], [1.916, 9.595, 5.297], [7.808, 5.634, 8.964], [0.292, 7.362, 5.172], [4.463, 8.368, 11.379], [8.588, 1.479, 12.92], [8.717, 0.44, 5.873], [3.476, 9.358, 5.747], [0.119, 4.393, 5.59], [10.071, 3.192, 6.584], [10.458, 3.226, 11.119], [9.642, 1.796, 5.871], [0.574, 0.648, 8.372], [2.963, 8.624, 11.893], [2.749, 7.394, 17.513], [1.549, 0.097, 12.622], [8.234, 5.179, 7.485], [8.139, 8.92, 11.63], [5.866, 0.78, 7.374], [6.622, 6.086, 22.332], [9.328, 4.585, 13.378], [4.873, 7.2, 22.041], [6.834, 5.209, 18.498], [6.621, 4.713, 23.804], [0.828, 4.663, 19.849], [1.375, 3.423, 23.432], [6.452, 1.06, 20.222], [3.124, 4.714, 23.803], [6.823, 3.532, 19.622], [8.374, 8.673, 23.428], [3.066, 5.291, 17.971], [1.376, 9.928, 21.845], [4.359, 10.212, 17.672], [8.253, 2.083, 19.818], [9.852, 0.839, 20.221], [3.122, 6.086, 22.33], [3.123, 9.963, 23.804], [10.123, 0.84, 22.328], [10.123, 4.716, 23.805], [3.124, 2.273, 23.859], [6.624, 7.523, 23.857], [2.802, 1.38, 18.172], [1.375, 4.677, 21.848], [8.125, 4.109, 14.96], [2.956, 1.692, 16.19], [4.815, 2.232, 18.083], [5.866, 5.829, 16.739], [6.064, 3.488, 15.517], [8.372, 4.678, 21.849], [8.374, 3.422, 23.432], [0.845, 1.839, 17.927], [10.123, 2.274, 23.856], [3.122, 7.522, 23.855], [4.873, 1.951, 22.042], [10.123, 7.526, 23.856], [7.261, 0.515, 15.783], [8.204, 4.261, 17.12], [8.014, 6.967, 17.931], [8.372, 9.927, 21.844], [1.771, 10.036, 18.396], [10.163, 8.664, 19.171], [5.616, 8.427, 15.942], [4.646, 2.919, 12.76], [8.373, 7.202, 22.041], [2.362, 6.132, 19.801], [5.172, 5.537, 14.211], [10.302, 0.085, 18.373], [3.588, 8.637, 19.962], [1.971, 2.729, 13.659], [2.432, 0.837, 14.436], [6.623, 0.837, 22.332], [9.701, 3.548, 19.52], [3.626, 4.611, 16.173], [10.122, 9.966, 23.798], [1.374, 8.673, 23.428], [4.873, 9.924, 21.847], [1.375, 1.954, 22.041], [8.347, 7.774, 19.784], [9.99, 3.278, 17.452], [4.874, 4.675, 21.846], [6.624, 2.273, 23.858], [6.624, 9.964, 23.803], [4.874, 8.67, 23.43], [8.757, 1.604, 17.978], [8.373, 1.954, 22.04], [3.123, 0.837, 22.332], [1.895, 8.128, 19.254], [1.373, 7.203, 22.04], [5.061, 9.92, 19.626], [10.122, 6.088, 22.332], [4.874, 3.422, 23.43], [0.258, 8.378, 14.439], [6.832, 8.98, 19.472], [10.103, 6.182, 20.245], [4.824, 4.92, 18.893], [0.619, 4.574, 14.032], [4.81, 2.992, 19.878], [9.194, 0.426, 13.964], [3.684, 8.809, 16.012], [0.617, 6.392, 14.751], [3.616, 1.046, 20.107], [5.33, 1.356, 16.116], [1.802, 9.614, 15.31], [8.53, 8.68, 15.016], [7.4, 0.893, 11.881], [2.739, 3.458, 19.244], [2.859, 5.415, 13.006], [0.978, 4.744, 17.803], [4.205, 0.02, 14.667], [10.068, 3.4, 15.447], [6.978, 6.266, 20.187], [2.904, 3.671, 12.066], [7.25, 7.397, 16.082], [6.238, 2.871, 11.733]]}, "structure_after_r2SCAN": {"cell_angstrom": [10.5, 10.5, 29.0], "elements": "O O Si O O O O O O Si Si Si Si O O Si O Si O O O Si Si O O Si O O Si O O O O Si O Si Si O O Si O O O O O O O O Si O O O Si O O O O Si Si Si Si O Si Si O O O O O Si O O Hf O O Hf O Hf Hf O O O Hf Hf O O Hf O Hf O Hf O O O Hf O Hf O O O O O Hf O O O O O O O O O O O O O O O O Hf O O Hf Hf O O O Hf O O Hf Hf O O O Hf O O Hf Hf O Hf Hf Hf Dy O O O Zr Zr O Zr O O Dy O O O O O O O O O Zr Zr Zr", "tags": "11001001010010001110111011101010100111100110100101100101011000010011101021212121212121112222221211111221222211121111211111121122221122221221212211111111111111111111111", "positions_angstrom": [[0.886, 4.459, 11.788], [4.443, 8.42, 9.77], [0.344, 5.976, 6.068], [9.718, 9.804, 5.257], [9.846, 10.501, 16.45], [4.152, 6.838, 7.755], [7.251, 0.693, 5.141], [9.356, 4.09, 10.217], [0.529, 8.757, 7.376], [7.02, 10.079, 11.184], [0.458, 9.596, 8.748], [3.5, 6.407, 6.328], [3.945, 6.698, 13.535], [6.832, 5.11, 6.618], [0.654, 3.058, 7.8], [5.507, 4.121, 6.487], [7.022, 10.31, 9.606], [9.398, 8.22, 10.979], [7.026, 4.725, 11.251], [6.113, 8.684, 7.761], [3.03, 2.008, 8.593], [8.291, 5.308, 10.439], [5.119, 5.084, 15.688], [4.323, 5.068, 5.871], [0.235, 8.469, 11.94], [1.548, 9.49, 11.602], [3.348, 7.822, 14.497], [5.189, 3.599, 7.995], [1.406, 2.007, 8.749], [5.562, 2.706, 5.615], [7.677, 6.245, 14.754], [8.28, 10.356, 7.344], [9.76, 2.214, 12.019], [6.818, 10.139, 8.028], [4.544, 0.043, 5.225], [8.595, 10.535, 15.444], [4.303, 2.923, 9.184], [5.575, 9.657, 11.734], [9.686, 8.913, 9.535], [5.759, 1.071, 5.778], [3.595, 9.379, 7.375], [4.767, 7.171, 12.183], [5.384, 2.134, 10.118], [9.48, 6.137, 6.998], [3.62, 4.0, 10.19], [8.721, 3.647, 7.349], [3.735, 7.748, 5.366], [1.562, 9.584, 9.973], [0.486, 8.895, 5.741], [1.064, 2.441, 10.272], [9.025, 6.664, 10.963], [1.92, 6.02, 6.546], [4.563, 8.34, 8.179], [7.579, 2.798, 13.492], [1.916, 9.595, 5.297], [7.795, 5.672, 8.941], [0.292, 7.362, 5.172], [4.463, 8.522, 11.373], [8.582, 1.663, 12.935], [8.717, 0.44, 5.873], [3.476, 9.358, 5.747], [0.119, 4.393, 5.59], [10.071, 3.192, 6.584], [10.47, 3.335, 11.096], [9.642, 1.796, 5.871], [0.574, 0.648, 8.372], [2.99, 8.862, 11.892], [2.785, 7.779, 17.538], [1.39, 0.086, 12.756], [8.234, 5.179, 7.485], [8.162, 9.037, 11.639], [5.866, 0.78, 7.374], [6.65, 6.527, 22.311], [9.274, 4.814, 13.285], [4.901, 7.641, 22.02], [6.849, 5.591, 18.498], [6.649, 5.154, 23.783], [0.836, 5.067, 19.842], [1.403, 3.864, 23.411], [6.466, 1.475, 20.197], [3.152, 5.155, 23.782], [6.858, 3.925, 19.602], [8.401, 9.114, 23.407], [3.099, 5.682, 18.003], [1.404, 10.369, 21.824], [4.398, 10.561, 17.642], [8.281, 2.477, 19.789], [9.898, 1.268, 20.198], [3.15, 6.527, 22.308], [3.15, 10.404, 23.783], [10.151, 1.281, 22.307], [10.151, 5.157, 23.784], [3.151, 2.714, 23.837], [6.651, 7.964, 23.836], [2.815, 1.777, 18.16], [1.402, 5.118, 21.827], [8.104, 4.388, 14.918], [2.98, 2.004, 16.153], [4.827, 2.612, 18.054], [5.863, 6.12, 16.727], [6.058, 3.77, 15.507], [8.399, 5.119, 21.828], [8.401, 3.863, 23.41], [0.871, 2.244, 17.861], [10.151, 2.716, 23.835], [3.15, 7.963, 23.833], [4.901, 2.392, 22.02], [10.151, 7.967, 23.835], [7.252, 0.74, 15.827], [8.22, 4.641, 17.062], [8.017, 7.344, 17.891], [8.399, 10.368, 21.823], [1.799, 10.449, 18.443], [10.189, 9.079, 19.16], [5.623, 8.688, 15.89], [4.657, 3.148, 12.78], [8.4, 7.643, 22.019], [2.396, 6.535, 19.818], [5.06, 5.784, 14.24], [10.339, 0.49, 18.366], [3.604, 9.046, 19.968], [1.975, 2.925, 13.563], [2.458, 1.096, 14.465], [6.651, 1.278, 22.31], [9.713, 3.961, 19.495], [3.622, 4.887, 16.243], [10.15, 10.407, 23.776], [1.402, 9.114, 23.407], [4.901, 10.365, 21.826], [1.402, 2.395, 22.02], [8.377, 8.162, 19.741], [10.024, 3.701, 17.421], [4.902, 5.116, 21.825], [6.652, 2.714, 23.836], [6.652, 10.405, 23.782], [4.902, 9.111, 23.409], [8.791, 2.012, 17.95], [8.401, 2.395, 22.019], [3.151, 1.278, 22.311], [1.905, 8.528, 19.298], [1.401, 7.644, 22.018], [5.089, 10.315, 19.623], [10.15, 6.529, 22.311], [4.902, 3.863, 23.409], [0.305, 8.759, 14.442], [6.859, 9.383, 19.465], [10.137, 6.613, 20.213], [4.853, 5.312, 18.918], [0.569, 4.902, 13.929], [4.844, 3.37, 19.862], [9.194, 0.652, 14.004], [3.707, 9.106, 16.063], [0.517, 6.709, 14.635], [3.65, 1.455, 20.081], [5.336, 1.655, 16.116], [1.838, 9.939, 15.424], [8.571, 8.936, 15.028], [7.43, 1.02, 11.878], [2.76, 3.853, 19.237], [2.749, 5.683, 13.043], [0.997, 5.156, 17.808], [4.228, 0.321, 14.639], [10.099, 3.77, 15.409], [7.006, 6.672, 20.164], [2.93, 3.935, 12.091], [7.251, 7.654, 16.011], [6.223, 2.982, 11.739]]}, "notes_on_the_results": {"known_limit": "Where our DFT code holds a lanthanide's 4f shell in the core, it uses pslibrary's PAW files with an added f projector. That projector was set by agreement with VASP, so a repeat in VASP isn't wholly independent. "}, "run_times": ["melt and quench of 2 cells with the learned potential PET-MAD, 64 runs (167 atoms): 2,020 to 5,222 s each on 4 vCPUs (AMD EPYC, Intel Xeon).", "r²SCAN relaxation in our DFT code, 128 runs (167 atoms): 122 to 805 s each on 16 vCPUs (AMD EPYC, Intel Xeon).", "HSE06 single point in our DFT code, 4 runs (167 atoms): 458 to 646 s each on 16 vCPUs (AMD EPYC)."]}